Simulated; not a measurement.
{"material": "amorphous SiO₂/largely crystalline HfO₂ with an oxide layer of 75% P and 25% Nd", "family": "dipole layers between amorphous silica and largely crystalline hafnia", "design": {"dopant": "P", "codopant": "Nd", "share": 25}, "added_cations_1e14_per_cm2": {"Nd": 1.81, "P": 5.44}, "method": "Learned potentials made this structure. NEP89 quenched the two films, and PET-MAD relaxed them, and then, with every mass set to 25 u, melted the middle of the stack at 5000 K, held it at 3200 K for 4.5 ps, cooled it to 1400 K in 9 ps and then to 100 K, and relaxed it. r²SCAN in our DFT code at 500 eV (PAW, Γ point, dipole correction) then relaxed it for up to 12 steps, towards 0.12 eV/Å. Atoms tagged 0 stayed where the potentials put them, and those tagged 2 moved as one body. The undoped stacks' and crystalline oxides' values were calculated beforehand in our DFT code, with the same PAW files. A threshold shift is the vacuum step of a blank, which is the same stack with a layer of HfO₂, less this stack's. The learned potential is poor for open 4f shells, so it melted La in place of Nd, and only the DFT relaxation tells the two apart. There Nd is trivalent, with its 4f electrons held in the core, so their levels are left out of the gap. In trials with P alone, no chain of bonds joined the silica to the hafnia in 3 of 16 cells. The shift of such a cell is that of two separate faces with the oxide between them, and not of a bonded gate stack.", "check_against_measurements": "This method missed its check: for six elements, differences between mean shifts were 0.32 V off, where 0.25 was allowed and predicting no change gives 0.44. That supports a large change's direction, and not its size. The other quantities are unchecked. No measured shift was compared for Nd. No measured shift was compared for P.", "limits": "There is no silicon channel, gate metal or fixed charge, and the layer was put at the interface by hand. The potentials have no explicit long-range electrostatics. PET-MAD's energies favour large dipoles more than r²SCAN's do, so it probably exaggerates differences between layers. The slab's free faces can set its gap. The melt's height is fixed by an assumed volume for each oxide, which the added thickness mostly repeats.", "note": "This is one small glass. Its step scatters from glass to glass by 0.6 to 1.2 V, depending on the layer, so only the mean of many is a prediction. A state's shares are as our DFT code divides it among the atoms, and another division would give other shares.", "caution": "Some of these results are doubtful; see the notes after them.", "zero_of_the_shifts": "The blank only adds HfO₂ to HfO₂, which should shift nothing, yet its vacuum step lies 0.26 ± 0.05 V from that of the stack with no layer, for an unknown cause. So the zero of these shifts is unsure by about that much, and those from the blank were mostly more negative than the measured ones.", "threshold_shift_of_all_cells_V": {"mean": -0.706, "standard_error": 0.099, "cells": 126, "mean_from_the_stack_with_no_layer": -0.432}, "r2SCAN": {"vacuum_step_hafnia_less_silica_eV": 1.835, "slab_gap_eV": 2.404, "highest_filled_state_shares": {"O": 0.96, "Si": 0.0, "Hf": 0.04, "P": 0.0, "Nd": 0.0}, "lowest_empty_state_shares": {"O": 0.64, "Si": 0.35, "Hf": 0.0, "P": 0.0, "Nd": 0.0}, "threshold_shift_V": -3.253, "largest_force_left_eV_per_angstrom": 0.137, "dopants": {"Nd": {"effective_coordination_number": 4.73, "oxygen_bond_angstrom": 2.355, "share_of_its_oxygens_on_Si": 0.3, "share_of_its_oxygens_on_Hf": 0.3}, "P": {"effective_coordination_number": 3.93, "oxygen_bond_angstrom": 1.539, "share_of_its_oxygens_on_Si": 0.12, "share_of_its_oxygens_on_Hf": 0.71}}, "Si_O_Si_bridges": 44, "oxygens_on_one_Si": 7, "O_O_bonds": 0}, "structure_from_the_learned_potentials": {"cell_angstrom": [10.5, 10.5, 30.0], "elements": "O O O O O O Si O O O O O Si Si O O Si O O Si O O Si Si O O O Si O Si Si O O O O O Si O O O Si O O Si Si Si O Si Si Si Si Si O O Si Si O O O O O Si O O Si O O O O O O O Hf O Hf Hf O Hf Hf Hf O Hf O O O O O O O Hf Hf O Hf Hf O O O O Hf O O O Hf O O O O Hf O O O O O Hf O O O Hf Hf Hf O Hf O O O Hf Hf O O O O O O O O O O Hf Hf O O O Hf O O O P O O P O O O O O O Nd P O O Nd P P O O O O O O P", "tags": "11011101000011110100001111110101011001101010001011111001111110011000000121112121222212212121211121221121211211122111211112222122112212222121112211111111111111111111111111", "positions_angstrom": [[0.219, 3.017, 11.192], [5.966, 7.782, 13.166], [5.738, 10.232, 6.206], [8.752, 5.563, 17.155], [3.656, 4.062, 12.383], [4.056, 0.715, 10.801], [6.43, 6.566, 7.434], [2.271, 6.107, 11.411], [1.25, 0.537, 7.319], [0.655, 1.933, 5.199], [3.642, 8.702, 6.644], [6.142, 5.999, 8.956], [6.442, 0.951, 12.785], [5.223, 6.941, 9.914], [10.096, 1.318, 9.145], [7.088, 10.014, 12.313], [0.728, 7.141, 7.835], [2.187, 1.77, 9.402], [9.621, 7.134, 5.289], [8.644, 1.46, 8.174], [10.139, 5.967, 7.593], [3.02, 0.403, 5.526], [3.632, 5.616, 12.111], [10.242, 1.507, 10.957], [8.321, 7.83, 12.046], [8.718, 1.344, 11.304], [10.236, 5.652, 11.422], [3.236, 3.158, 13.692], [0.461, 9.756, 5.094], [6.859, 8.438, 11.958], [0.999, 1.764, 8.356], [4.81, 5.946, 11.08], [2.16, 6.698, 7.183], [0.86, 7.166, 9.435], [6.295, 1.943, 11.416], [4.944, 6.432, 6.72], [1.363, 0.512, 5.703], [7.807, 2.44, 9.162], [8.254, 3.905, 11.366], [7.773, 0.113, 7.948], [3.217, 0.458, 9.477], [8.379, 9.39, 5.777], [7.18, 1.82, 13.861], [7.14, 9.61, 6.834], [4.124, 10.233, 6.584], [3.674, 7.267, 7.355], [4.96, 0.46, 13.237], [10.28, 2.947, 6.184], [0.866, 6.708, 10.972], [9.761, 4.192, 11.938], [1.592, 9.513, 11.326], [7.651, 2.503, 10.81], [1.89, 3.898, 14.218], [0.056, 8.493, 7.24], [9.87, 8.713, 5.787], [3.627, 0.581, 12.396], [0.54, 0.256, 11.482], [0.744, 8.181, 11.725], [8.163, 9.916, 17.864], [9.883, 3.979, 13.525], [2.73, 1.786, 12.93], [9.252, 5.818, 6.236], [8.962, 2.128, 6.722], [6.001, 8.214, 10.567], [0.415, 3.972, 14.839], [9.746, 4.379, 5.593], [3.961, 7.389, 8.95], [6.796, 8.162, 7.498], [7.65, 5.815, 6.642], [4.055, 0.388, 8.077], [0.745, 3.134, 7.499], [2.23, 9.674, 9.822], [5.191, 6.647, 23.376], [1.39, 7.067, 21.157], [3.704, 7.666, 16.919], [8.738, 5.586, 19.381], [5.19, 2.763, 24.85], [6.778, 8.108, 20.74], [3.44, 4.059, 24.48], [1.09, 1.954, 17.427], [1.691, 2.764, 24.852], [6.942, 9.31, 24.477], [10.441, 0.28, 23.091], [6.94, 2.81, 22.895], [10.019, 7.67, 16.359], [5.193, 8.015, 24.847], [5.19, 10.456, 24.902], [1.669, 1.677, 21.345], [3.439, 2.809, 22.895], [1.568, 5.916, 19.578], [3.441, 9.31, 24.477], [8.403, 9.392, 20.841], [6.938, 4.06, 24.479], [0.195, 3.027, 20.595], [4.746, 7.172, 18.391], [0.084, 4.676, 19.156], [3.441, 0.282, 23.088], [7.944, 1.552, 16.557], [8.689, 6.646, 23.377], [10.444, 8.06, 22.891], [9.996, 1.92, 18.905], [8.694, 1.642, 21.205], [10.441, 9.307, 24.478], [1.868, 4.349, 20.984], [3.442, 5.532, 23.09], [8.619, 6.508, 14.768], [5.109, 3.892, 20.609], [1.69, 6.646, 23.375], [1.909, 10.469, 17.918], [0.067, 2.897, 15.946], [8.834, 4.141, 20.885], [8.691, 8.015, 24.848], [8.69, 10.456, 24.906], [7.08, 3.082, 20.777], [3.178, 5.733, 16.405], [5.318, 1.448, 21.305], [10.442, 2.807, 22.897], [0.521, 8.774, 17.784], [10.175, 8.243, 20.866], [3.225, 2.833, 20.619], [2.035, 7.511, 18.218], [5.192, 1.396, 23.377], [3.442, 8.059, 22.893], [1.69, 5.205, 24.902], [5.19, 5.206, 24.904], [5.452, 5.57, 19.371], [1.691, 1.396, 23.379], [8.692, 2.765, 24.852], [10.193, 7.213, 19.089], [7.113, 4.361, 19.127], [8.687, 5.205, 24.906], [6.939, 5.532, 23.09], [0.046, 9.743, 19.54], [6.944, 8.06, 22.892], [1.69, 8.014, 24.846], [6.943, 0.284, 23.089], [1.692, 10.455, 24.905], [8.812, 0.424, 19.549], [10.44, 4.06, 24.481], [5.056, 7.495, 15.398], [5.399, 6.668, 21.147], [8.68, 6.846, 21.212], [8.693, 1.397, 23.38], [10.438, 5.532, 23.092], [7.142, 6.918, 19.2], [1.838, 2.637, 19.144], [3.528, 4.518, 17.266], [2.356, 1.027, 15.808], [2.726, 9.712, 12.442], [5.43, 0.739, 19.915], [8.22, 9.838, 15.309], [6.787, 1.393, 19.411], [5.649, 9.736, 20.052], [0.229, 5.461, 15.538], [3.88, 6.5, 13.461], [1.923, 8.954, 16.025], [6.548, 3.318, 15.474], [9.457, 6.26, 16.018], [4.209, 1.272, 19.215], [6.052, 5.451, 14.242], [9.383, 8.524, 13.908], [8.563, 0.176, 16.547], [5.311, 6.738, 14.123], [3.3, 4.951, 18.812], [4.463, 3.004, 14.673], [5.05, 4.294, 17.33], [2.638, 3.37, 16.908], [4.082, 9.767, 16.774], [10.148, 0.158, 16.7], [2.664, 10.253, 16.542]]}, "structure_after_r2SCAN": {"cell_angstrom": [10.5, 10.5, 30.0], "elements": "O O O O O O Si O O O O O Si Si O O Si O O Si O O Si Si O O O Si O Si Si O O O O O Si O O O Si O O Si Si Si O Si Si Si Si Si O O Si Si O O O O O Si O O Si O O O O O O O Hf O Hf Hf O Hf Hf Hf O Hf O O O O O O O Hf Hf O Hf Hf O O O O Hf O O O Hf O O O O Hf O O O O O Hf O O O Hf Hf Hf O Hf O O O Hf Hf O O O O O O O O O O Hf Hf O O O Hf O O O P O O P O O O O O O Nd P O O Nd P P O O O O O O P", "tags": "11011101000011110100001111110101011001101010001011111001111110011000000121112121222212212121211121221121211211122111211112222122112212222121112211111111111111111111111111", "positions_angstrom": [[0.104, 3.08, 11.143], [5.979, 7.787, 13.181], [5.738, 10.232, 6.206], [8.174, 5.35, 16.778], [3.462, 4.103, 12.37], [4.012, 0.7, 10.804], [6.43, 6.566, 7.434], [2.178, 6.16, 11.394], [1.25, 0.537, 7.319], [0.655, 1.933, 5.199], [3.642, 8.702, 6.644], [6.142, 5.999, 8.956], [6.267, 1.088, 12.688], [5.213, 6.912, 9.933], [10.079, 1.337, 9.125], [6.747, 10.147, 12.121], [0.728, 7.141, 7.835], [2.204, 1.8, 9.367], [9.621, 7.134, 5.289], [8.644, 1.46, 8.174], [10.139, 5.967, 7.593], [3.02, 0.403, 5.526], [3.536, 5.644, 12.08], [10.145, 1.561, 10.974], [8.365, 8.191, 12.126], [8.607, 1.396, 11.24], [10.125, 5.716, 11.339], [2.954, 3.181, 13.627], [0.461, 9.756, 5.094], [6.832, 8.544, 11.989], [0.999, 1.764, 8.356], [4.714, 5.875, 11.018], [2.16, 6.698, 7.183], [0.829, 7.201, 9.42], [6.154, 2.06, 11.286], [4.944, 6.432, 6.72], [1.363, 0.512, 5.703], [7.757, 2.456, 9.077], [8.143, 3.989, 11.187], [7.773, 0.113, 7.948], [3.194, 0.462, 9.475], [8.379, 9.39, 5.777], [7.046, 1.999, 13.698], [7.14, 9.61, 6.834], [4.124, 10.233, 6.584], [3.674, 7.267, 7.355], [4.803, 0.666, 13.267], [10.28, 2.947, 6.184], [0.78, 6.768, 10.969], [9.61, 4.268, 11.841], [1.504, 9.556, 11.317], [7.542, 2.558, 10.723], [1.571, 3.896, 14.096], [0.056, 8.493, 7.24], [9.87, 8.713, 5.787], [3.499, 0.643, 12.386], [0.457, 0.306, 11.446], [0.66, 8.235, 11.696], [7.585, 9.855, 17.658], [9.614, 4.025, 13.414], [2.512, 1.83, 12.783], [9.252, 5.818, 6.236], [8.962, 2.128, 6.722], [6.029, 8.132, 10.59], [0.106, 3.971, 14.742], [9.746, 4.379, 5.593], [3.961, 7.389, 8.95], [6.796, 8.162, 7.498], [7.65, 5.815, 6.642], [4.055, 0.388, 8.077], [0.745, 3.134, 7.499], [2.157, 9.714, 9.805], [4.687, 6.495, 23.144], [0.915, 6.917, 20.902], [3.352, 7.489, 16.681], [8.266, 5.436, 19.168], [4.686, 2.611, 24.618], [6.306, 7.962, 20.514], [2.936, 3.907, 24.248], [0.648, 1.83, 17.22], [1.187, 2.611, 24.62], [6.438, 9.158, 24.245], [9.937, 0.128, 22.859], [6.436, 2.657, 22.663], [9.368, 7.559, 16.317], [4.689, 7.863, 24.615], [4.686, 10.303, 24.67], [1.163, 1.534, 21.1], [2.934, 2.656, 22.663], [1.091, 5.777, 19.321], [2.936, 9.157, 24.245], [7.929, 9.249, 20.592], [6.434, 3.907, 24.247], [-0.269, 2.894, 20.368], [4.289, 7.117, 18.218], [-0.392, 4.529, 18.893], [2.936, 0.129, 22.856], [7.426, 1.508, 16.407], [8.184, 6.493, 23.145], [9.94, 7.908, 22.659], [9.56, 1.763, 18.674], [8.205, 1.516, 20.967], [9.937, 9.155, 24.246], [1.404, 4.208, 20.709], [2.938, 5.38, 22.858], [8.413, 6.497, 14.431], [4.618, 3.767, 20.371], [1.186, 6.493, 23.143], [1.425, 10.286, 17.486], [-0.332, 2.861, 15.779], [8.362, 4.012, 20.663], [8.187, 7.862, 24.616], [8.186, 10.304, 24.674], [6.6, 2.955, 20.571], [2.857, 5.587, 16.104], [4.746, 1.312, 21.059], [9.937, 2.655, 22.665], [0.037, 8.633, 17.596], [9.699, 8.097, 20.654], [2.764, 2.651, 20.415], [1.576, 7.396, 17.843], [4.688, 1.244, 23.145], [2.938, 7.906, 22.661], [1.186, 5.053, 24.67], [4.686, 5.053, 24.672], [4.985, 5.434, 19.154], [1.186, 1.243, 23.147], [8.188, 2.612, 24.62], [9.755, 7.061, 18.872], [6.644, 4.223, 18.919], [8.183, 5.053, 24.674], [6.435, 5.379, 22.858], [-0.417, 9.611, 19.316], [6.44, 7.908, 22.66], [1.186, 7.862, 24.614], [6.439, 0.131, 22.857], [1.187, 10.302, 24.673], [8.33, 0.298, 19.343], [9.935, 3.907, 24.249], [4.995, 7.342, 15.411], [4.924, 6.529, 20.909], [8.197, 6.708, 20.97], [8.188, 1.244, 23.148], [9.934, 5.379, 22.86], [6.679, 6.775, 18.961], [1.415, 2.497, 18.9], [3.131, 4.384, 17.025], [1.704, 0.912, 15.375], [2.641, 9.748, 12.429], [4.939, 0.596, 19.682], [7.611, 9.812, 15.092], [6.298, 1.272, 19.226], [5.178, 9.602, 19.842], [-0.117, 5.436, 15.495], [3.831, 6.592, 13.37], [1.028, 8.898, 15.483], [6.226, 3.322, 15.387], [8.994, 6.142, 15.782], [3.737, 1.093, 18.93], [5.921, 5.377, 14.092], [9.299, 8.668, 14.15], [7.986, 0.111, 16.351], [5.268, 6.72, 14.069], [2.836, 4.883, 18.526], [4.138, 3.007, 14.646], [4.65, 4.172, 17.165], [2.248, 3.229, 16.677], [3.355, 9.504, 16.068], [9.57, 0.027, 16.428], [1.947, 10.068, 15.995]]}, "notes_on_the_results": {"known_limit": "Where our DFT code holds a lanthanide's 4f shell in the core, it uses pslibrary's PAW files with an added f projector. That projector was set by agreement with VASP, so a repeat in VASP isn't wholly independent. "}, "run_times": ["melt and quench of 2 cells with the learned potential PET-MAD, 64 runs (170 atoms): 2,519 to 5,143 s each on 4 vCPUs (AMD EPYC, Intel Xeon).", "r²SCAN relaxation in our DFT code, 127 runs (170 atoms): 147 to 1,183 s each on 16 vCPUs (AMD EPYC, Intel Xeon).", "HSE06 single point in our DFT code, 4 runs (170 atoms): 701 to 963 s each on 16 vCPUs (Intel Xeon).", "r²SCAN relaxation in our DFT code (170 atoms): 905 s on 16 vCPUs (Intel Xeon)."]}